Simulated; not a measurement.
{"formula": "MgSnAs2", "space_group": "I-42d", "property": "surface energy and band edges", "of": {"face": "(1 0 1)", "terminations": ["half a plane of As, with Mg at 0.68 Å, As at 1.35 Å and Sn at 2.03 Å beneath it as cut", "half a plane of As, with Mg at 0.68 Å, As at 1.35 Å and Sn at 2.03 Å beneath it as cut"]}, "method": {"name": "r²SCAN+rVV10 on a slab, with HSE06 for the band edges that are marked so", "program": "dft", "known_error": "In our tests on ten faces, ionisation energies were on average 0.4 eV off in HSE06 and 0.8 in r²SCAN, and up to 1.1 and 1.7 too low (MgO), and seven faces' affinities 0.3 and 0.4 eV off on average, and up to 0.9 and 1.2; the surface energy is untested."}, "notes": ["The band edges are the crystal's own, and leave out the face's states in the gap, which either side may hold.", "The cut leaves half of one plane on each side, and a face that ends in a whole plane can have very different values.", "The cut breaks 7.4 Mg–As (2.61 Å) and 2.5 Sn–As (2.61 Å) bonds per nm², for the two new faces together.", "The slab's two sides end in the same planes, but their atoms may lie differently, so its energy and stress are their means, and any pair of numbers has one for each.", "The slab is bare and stoichiometric. A learned potential (PET-OMat) chose its cut and starting positions, from which r²SCAN+rVV10 relaxed it, with its middle held. A reconstruction may have been missed.", "The values leave out spin–orbit coupling."], "caution": "Some of these results are doubtful; see the notes after them.", "structure": {"cell": {"a": 6.072, "c": 11.871}, "sites": [["Mg", "4a", 0, 0, 0], ["Sn", "4b", 0, 0, 0.5], ["As", "8d", 0.2499, 0.25, 0.125]], "relaxed_in": "r²SCAN+rVV10", "starting_structure": "a calculated one from the Materials Project", "slab": {"atoms": 64, "thickness_A": 21.6, "surface_cell": {"a": 7.33, "b": 11.29, "gamma": 101.7}}}, "values": {"mean_surface_energy_J_per_m2": 0.85, "ionisation_energy_eV": [4.78, 4.74], "electron_affinity_eV": [3.76, 3.73], "ionisation_energy_hse06_eV": [4.92, 4.89], "electron_affinity_hse06_eV": [3.62, 3.59], "empty_surface_states_below_conduction_bottom_eV": 0.22, "mean_tensile_surface_stress_averaged_over_directions_N_per_m": 1.9, "outer_atoms_move_out_from_slab_middle_A": [{"As": -0.29}, {"As": -0.24}]}, "ground_state": {"method": "r²SCAN+rVV10", "program": "dft", "energy_above_hull_meV_per_atom": 0, "magnetic_order": "none"}, "notes_on_the_results": {"notes": ["Relaxing forms new As–As bonds of 2.52 Å.", "It moves As atoms by up to 1.2 Å, so the values are of a face that has rearranged, and may no longer end as it was cut.", "Another cut of this face gives 0.97 J/m², as the mean of its two sides.", "Another cut of this face gives 0.87 J/m².", "The remaining notes are on the crystal's structure and ground state.", "At its size, the gap in r²SCAN+rVV10 is typically 20 to 40% too narrow, by our tests, and can be under half the real one."]}, "run_times": {"this_property": ["The learned potential PET-OMat, first guess at the structure, which DFT may not use (8 atoms): 9 s on 4 vCPUs (Intel Xeon).", "The learned potential PET-OMat, screening and relaxations of candidate slabs, 3 runs (at most 128 atoms): from 52 s (1 face) to 4.3 min (13 faces) on 16 vCPUs (AMD EPYC), summing to 6.1 min.", "r²SCAN+rVV10 relaxation in a fixed cell, 11 runs (cell with vacuum): from 29 s (24 atoms, 9 k-points, 5 steps) to 3.4 min (64 atoms, 8 k-points, 7 steps) on 16 vCPUs (AMD EPYC), summing to 15 min.", "r²SCAN+rVV10 single point, 7 runs: from 10 s (8 atoms, 54 k-points) to 50 s (16 atoms, 105 k-points) on 4 vCPUs (AMD EPYC), summing to 3.0 min.", "r²SCAN+rVV10 single point, 21 runs: from 16 s (16 atoms, 90 k-points) to 3.7 min (64 atoms, 40 k-points, cell with vacuum) on 16 vCPUs (AMD EPYC), summing to 22 min.", "r²SCAN+rVV10 single point with band energies, 4 runs (cell with vacuum): from 51 s (40 atoms, 9 k-points, bands at 20 k-points) to 2.9 min (64 atoms, 12 k-points, bands at 17 k-points) on 16 vCPUs (AMD EPYC), summing to 8.9 min.", "r²SCAN+rVV10 single point with band energies, 2 runs (8 atoms, bands at 1 k-point): 8 s (75 k-points) and 8 s (32 k-points) on 4 vCPUs (AMD EPYC).", "HSE06 single point with band energies (8 atoms, 75 k-points, bands at 2 k-points): 43 s on 16 vCPUs (Intel Xeon).", "HSE06 single point, 3 runs (cell with vacuum): from 4.8 min (24 atoms, 4 k-points) to 64 min (48 atoms, 6 k-points) on 16 vCPUs (AMD EPYC), summing to 80 min.", "HSE06 single point, 2 runs (48 atoms, 6 k-points, cell with vacuum): 34 to 43 min each on 32 vCPUs (AMD EPYC).", "Together these used 77 vCPU-hours.", "These runs were for 5 cuts of its faces together."]}}